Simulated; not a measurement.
{"formula": "C8H9NO", "space_group": "P-1", "property": "effective masses", "method": {"name": "r²SCAN+rVV10 without spin–orbit coupling or phonons, as the bare bands' conductivity masses, averaged over each edge's carriers at 300 K", "program": "The DFT code and BoltzTraP2 26.3.1"}, "notes": ["A carrier's mass is the harmonic mean over directions.", "The distance to the next band is the least at one k-point, among the states within 0.1 eV of the edge.", "Coordinates of k are in the reciprocal axes of the conventional cell.", "The remaining notes are on the crystal's structure and ground state.", "In a crystal of molecules, the gap in r²SCAN+rVV10 was typically 35 to 45% narrower than by G₀W₀ in our tests."], "caution": "Some of these results are doubtful; see the notes after them.", "structure": {"cell": {"a": 6.615, "b": 6.785, "c": 7.647, "alpha": 94.41, "beta": 103.36, "gamma": 92.77}, "sites": [["C", "2i", 0.017, 0.4925, 0.2832], ["C", "2i", 0.0471, 0.6625, 0.1999], ["C", "2i", 0.175, 0.3624, 0.3214], ["C", "2i", 0.2341, 0.7069, 0.1524], ["C", "2i", 0.271, 0.8915, 0.0654], ["C", "2i", 0.2938, 0.1044, 0.5163], ["C", "2i", 0.3613, 0.4012, 0.2697], ["C", "2i", 0.3887, 0.5725, 0.1875], ["H", "2i", -0.0092, 0.1472, 0.4103], ["H", "2i", 0.0765, 0.2362, 0.827], ["H", "2i", 0.1278, 0.5391, 0.6771], ["H", "2i", 0.1586, 0.9996, 0.0814], ["H", "2i", 0.2597, 0.86, 0.9207], ["H", "2i", 0.4267, 0.9606, 0.1253], ["H", "2i", 0.4514, 0.1683, 0.5251], ["H", "2i", 0.4833, 0.2984, 0.2928], ["H", "2i", 0.4657, 0.3974, 0.8514], ["O", "2i", 0.2635, 0.9594, 0.5983], ["N", "2i", 0.1419, 0.1959, 0.4127]], "relaxed_in": "r²SCAN+rVV10", "starting_structure": "a measured one from the Crystallography Open Database"}, "values": {"electron_mass_mₑ": 1.8, "electron_masses_by_direction_mₑ": {"at 16° from [01−1]": 0.97, "at 3° from [011]": 2.3, "at 13° from the normal to the bc plane": 5.8}, "electron_density_of_states_mass_mₑ": 2.4, "effective_density_of_conduction_states_at_300_K_per_cm3": 9.5e+19, "conduction_bottom_at": "zone-boundary point k = (0.5, 0, 0)", "distance_to_the_next_conduction_band_eV": 0.24, "hole_mass_mₑ": 9.1, "hole_masses_by_direction_mₑ": {"at 18° from [01−1]": 5.4, "at 6° from [111]": 9.9, "at 22° from a": 23}, "hole_density_of_states_mass_mₑ": 13, "effective_density_of_valence_states_at_300_K_per_cm3": 1.2e+21, "valence_top_at": "zone-boundary point k = (0.5, 0, −0.5)", "distance_to_the_next_valence_band_eV": 0.01}, "ground_state": {"method": "r²SCAN+rVV10", "program": "dft", "energy_above_hull_meV_per_atom": 142, "magnetic_order": "none"}, "notes_on_the_results": {"notes": ["HSE06 puts the valence top at zone-boundary point k = (0, 0, 0.5), so the holes' masses may differ from these.", "The remaining notes are on the crystal's structure and ground state.", "Its volume ends 6% smaller than in the measured structure from which it began. The calculation leaves out thermal and zero-point expansion."], "on_the_method": {"known_error": "We have no test on crystals of molecules or on bands as narrow as its holes', whose masses depend strongly on the functional, and whose real carriers often hop as small polarons."}}, "run_times": {"this_property": ["r²SCAN+rVV10 single point with band energies, 6 runs (38 atoms, 36 k-points): from 6 s (bands at 1 k-point) to 16 s (bands at 320 k-points) on 16 vCPUs, summing to 78 s.", "BoltzTraP2, band interpolation and Boltzmann transport (38 atoms, 5 bands, 623 irreducible k-points): 10 s on 4 vCPUs (AMD EPYC).", "Together these used 21 vCPU-minutes."]}}